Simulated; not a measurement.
{"formula": "B6C", "space_group": "R-3m", "property": "vacancy", "of": {"defect": "B vacancy", "site": ["B", "18h", 0.1125, 0.8875, 0.3886], "charge": 0}, "method": {"name": "r²SCAN supercell, relaxed in a fixed cell", "program": "dft", "known_error": "In 25 pure metals the vacancy's energy was 0.3 eV from the measured one on average and up to 1.1 eV off; no alloy or metallic compound was checked, and of magnetic compounds only two oxides, whose O vacancies were 0.3 and 0.9 eV too high."}, "notes": ["It is in a supercell of 98 atoms that repeats every 9.4 Å.", "Its cell was run without spin, so no moment was looked for. The defect shifts the Fermi level of so small a cell, so the energy can lie 0.5 eV above a lone defect's.", "In the compound the chemical potential of B is at most its element's, and wherever it is lower, the vacancy costs less by as much.", "An element's sites are numbered in the order in which the structure lists them."], "structure": {"cell": {"a": 5.541, "c": 12.218}, "sites": [["B", "18h", 0.1125, 0.8875, 0.3886], ["B", "18h", 0.1601, 0.8399, 0.1409], ["C", "6c", 0, 0, 0.1307]], "relaxed_in": "r²SCAN", "starting_structure": "a calculated one from the Open Quantum Materials Database"}, "values": {"formation_energy_with_its_atom_put_in_its_element_eV": 3.62, "the_same_with_no_atom_moved_eV": 4.42, "element_as": "α-rhombohedral B (space group R-3m)", "change_of_net_moment_muB": null}, "ground_state": {"method": "r²SCAN", "program": "dft", "energy_above_hull_meV_per_atom": 54, "magnetic_order": "none"}, "notes_on_the_results": {"notes": ["Of the sites that DFT relaxed, the cheapest is B1.", "Relaxing moves the nearest atoms: 6 B by 0.03 to 0.27 Å outwards.", "A learned potential (PET-OMat) gave DFT its first guesses, and found no other low minimum by pushing the atoms around this vacancy. Also relaxed: B2, 0.91 eV higher (its largest move is C's 0.39 Å). That comparison is only on the relaxation's coarser k-points."]}, "run_times": {"this_property": ["The learned potential PET-OMat, relaxations of a supercell with a vacancy (97 atoms, 2 defect positions): 82 s on 16 vCPUs (AMD EPYC).", "r²SCAN relaxation in a fixed cell, 4 runs (3×3×3 k-mesh): from 46 s (97 atoms, 7 steps) to 60 s (98 atoms, 5 steps) on 16 vCPUs (Intel Xeon), summing to 3.5 min.", "r²SCAN single point, 2 runs (14 atoms): 16 s (189 k-points) and 1.7 min (1,232 k-points) on 4 vCPUs (Intel Xeon 6975P-C).", "r²SCAN single point, 3 runs (97 atoms): from 29 s (3×3×3 k-mesh) to 2.6 min (176 k-points) on 16 vCPUs (Intel Xeon), summing to 3.6 min.", "Together these used 2.4 vCPU-hours.", "Its runs, timed or not, include those on the perfect crystal, but not any shared ones behind its element's energy."]}}